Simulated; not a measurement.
{"series": "Responses to fields and strains: AlN with 3n Zn on cation sites and n Mo on cation sites, in a cell of 48 formula units, stress-free", "what_changes": "the number n", "about": "These values are gathered from the members' own records, and the series may have further members that aren't given here. A pair of members is compared in the methods that have both. The methods disagree on it if two put it in opposite orders, each by more than any stated margin, and it's otherwise too close to tell if one is within that margin. Signs are counted likewise. A percentage is null where the mean size is within the margin. Agreement between methods doesn't show that they're right.", "quantities": [{"quantity": "the wurtzite phase's static permittivity along c", "methods_and_checks": ["DFT, for one domain at 0 K, from structures that the learned potential PET-MAD proposed. Each functional has its own relaxations. Against measurements, the static permittivity of stress-free cells in r²SCAN+rVV10 had errors of −35 to +15% (9 values) in AlN and its alloys."], "members": [{"member": "n = 0 (Al48N48)", "r²SCAN+rVV10": 9.15, "r²SCAN": 9.17, "PBEsol": 9.79, "LDA": 9.53, "HSE06": 9.15}, {"member": "n = 1 (Al44Zn3MoN48)", "r²SCAN+rVV10": 10.39, "r²SCAN": 10.42, "PBEsol": 11.2, "LDA": 10.93, "HSE06": 10.3}, {"member": "n = 2 (Al40Zn6Mo2N48)", "note": "Its own record lists a doubt. In r²SCAN+rVV10, PBEsol and LDA the wurtzite phase's gap is under 0.6 eV, where a functional's error in the gap can weigh heavily on the responses.", "r²SCAN+rVV10": 11.76, "r²SCAN": 11.79, "PBEsol": 12.8, "LDA": 12.54, "HSE06": 11.48}, {"member": "n = 4 (Al32Zn12Mo4N48)", "note": "No value in r²SCAN+rVV10. Its gap is under 0.3 eV, so no response was calculated.", "HSE06": 12.21}, {"member": "n = 6 (Al24Zn18Mo6N48)", "note": "No value in r²SCAN+rVV10. Its gap is under 0.3 eV, so no response was calculated. Its own record lists a doubt. In HSE06 the wurtzite phase's gap is under 0.6 eV, where a functional's error in the gap can weigh heavily on the responses. In the wurtzite phase the DFT code warned of changed_filling.", "HSE06": 19.45}], "agreement": {"margin": 0.05, "all methods": {"on_each_member's_sign": {"agree": 3, "disagree": 0}, "on_each_pair's_order": {"agree": 3, "disagree": 0}}, "r²SCAN+rVV10 against HSE06": {"on_each_member's_sign": {"agree": 3, "disagree": 0}, "on_each_pair's_order": {"agree": 3, "disagree": 0}, "mean_difference": 0.123, "mean_absolute_difference_as_percent_of_the_mean_size": 1.2, "mean_absolute_difference_in_changes_between_members_as_percent_of_their_mean_size": 12.0}, "r²SCAN against HSE06": {"on_each_member's_sign": {"agree": 3, "disagree": 0}, "on_each_pair's_order": {"agree": 3, "disagree": 0}, "mean_difference": 0.15, "mean_absolute_difference_as_percent_of_the_mean_size": 1.5, "mean_absolute_difference_in_changes_between_members_as_percent_of_their_mean_size": 12.4}, "PBEsol against HSE06": {"on_each_member's_sign": {"agree": 3, "disagree": 0}, "on_each_pair's_order": {"agree": 3, "disagree": 0}, "mean_difference": 0.953, "mean_absolute_difference_as_percent_of_the_mean_size": 9.2, "mean_absolute_difference_in_changes_between_members_as_percent_of_their_mean_size": 29.2}, "LDA against HSE06": {"on_each_member's_sign": {"agree": 3, "disagree": 0}, "on_each_pair's_order": {"agree": 3, "disagree": 0}, "mean_difference": 0.69, "mean_absolute_difference_as_percent_of_the_mean_size": 6.7, "mean_absolute_difference_in_changes_between_members_as_percent_of_their_mean_size": 29.2}}}, {"quantity": "the wurtzite phase's e33, in C/m²", "methods_and_checks": ["DFT, for one domain at 0 K, from structures that the learned potential PET-MAD proposed. Each functional has its own relaxations. Against measurements, the constants e of stress-free cells in r²SCAN+rVV10 had errors of −13 to +24% (14 values) in AlN and its alloys."], "members": [{"member": "n = 0 (Al48N48)", "r²SCAN+rVV10": 1.51, "r²SCAN": 1.46, "PBEsol": 1.59, "LDA": 1.64, "HSE06": 1.53}, {"member": "n = 1 (Al44Zn3MoN48)", "r²SCAN+rVV10": 1.55, "r²SCAN": 1.48, "PBEsol": 1.64, "LDA": 1.73, "HSE06": 1.51}, {"member": "n = 2 (Al40Zn6Mo2N48)", "note": "Its own record lists a doubt. In r²SCAN+rVV10, PBEsol and LDA the wurtzite phase's gap is under 0.6 eV, where a functional's error in the gap can weigh heavily on the responses.", "r²SCAN+rVV10": 1.58, "r²SCAN": 1.51, "PBEsol": 1.68, "LDA": 1.78, "HSE06": 1.53}, {"member": "n = 4 (Al32Zn12Mo4N48)", "note": "No value in r²SCAN+rVV10. Its gap is under 0.3 eV, so no response was calculated.", "HSE06": 1.25}, {"member": "n = 6 (Al24Zn18Mo6N48)", "note": "No value in r²SCAN+rVV10. Its gap is under 0.3 eV, so no response was calculated. Its own record lists a doubt. In HSE06 the wurtzite phase's gap is under 0.6 eV, where a functional's error in the gap can weigh heavily on the responses. In the wurtzite phase the DFT code warned of changed_filling.", "HSE06": 2.0}], "agreement": {"margin": 0.015, "all methods": {"on_each_member's_sign": {"agree": 3, "disagree": 0}, "on_each_pair's_order": {"agree": 1, "disagree": 1, "too_close_to_tell": 1}}, "r²SCAN+rVV10 against HSE06": {"on_each_member's_sign": {"agree": 3, "disagree": 0}, "on_each_pair's_order": {"agree": 1, "disagree": 1, "too_close_to_tell": 1}, "mean_difference": 0.0233, "mean_absolute_difference_as_percent_of_the_mean_size": 2.4, "mean_absolute_difference_in_changes_between_members_as_percent_of_their_mean_size": null}, "r²SCAN against HSE06": {"on_each_member's_sign": {"agree": 3, "disagree": 0}, "on_each_pair's_order": {"agree": 1, "disagree": 1, "too_close_to_tell": 1}, "mean_difference": -0.04, "mean_absolute_difference_as_percent_of_the_mean_size": 2.6, "mean_absolute_difference_in_changes_between_members_as_percent_of_their_mean_size": null}, "PBEsol against HSE06": {"on_each_member's_sign": {"agree": 3, "disagree": 0}, "on_each_pair's_order": {"agree": 1, "disagree": 1, "too_close_to_tell": 1}, "mean_difference": 0.113, "mean_absolute_difference_as_percent_of_the_mean_size": 7.4, "mean_absolute_difference_in_changes_between_members_as_percent_of_their_mean_size": null}, "LDA against HSE06": {"on_each_member's_sign": {"agree": 3, "disagree": 0}, "on_each_pair's_order": {"agree": 1, "disagree": 1, "too_close_to_tell": 1}, "mean_difference": 0.193, "mean_absolute_difference_as_percent_of_the_mean_size": 12.7, "mean_absolute_difference_in_changes_between_members_as_percent_of_their_mean_size": null}}}, {"quantity": "the wurtzite phase's d33 with its plane clamped, in pm/V", "methods_and_checks": ["DFT, for one domain at 0 K, from structures that the learned potential PET-MAD proposed. Each functional has its own relaxations. Against measurements, the constants d of stress-free cells in r²SCAN+rVV10 had errors of −22 to +28% (9 values) in AlN and its alloys."], "members": [{"member": "n = 0 (Al48N48)", "r²SCAN+rVV10": 3.92, "r²SCAN": 3.81, "PBEsol": 4.48, "LDA": 4.43, "HSE06": 4.02}, {"member": "n = 1 (Al44Zn3MoN48)", "r²SCAN+rVV10": 4.41, "r²SCAN": 4.23, "PBEsol": 5.07, "LDA": 5.13, "HSE06": 4.36}, {"member": "n = 2 (Al40Zn6Mo2N48)", "note": "Its own record lists a doubt. In r²SCAN+rVV10, PBEsol and LDA the wurtzite phase's gap is under 0.6 eV, where a functional's error in the gap can weigh heavily on the responses.", "r²SCAN+rVV10": 4.88, "r²SCAN": 4.66, "PBEsol": 5.63, "LDA": 5.72, "HSE06": 4.78}, {"member": "n = 4 (Al32Zn12Mo4N48)", "note": "No value in r²SCAN+rVV10. Its gap is under 0.3 eV, so no response was calculated.", "HSE06": 4.13}, {"member": "n = 6 (Al24Zn18Mo6N48)", "note": "No value in r²SCAN+rVV10. Its gap is under 0.3 eV, so no response was calculated. Its own record lists a doubt. In HSE06 the wurtzite phase's gap is under 0.6 eV, where a functional's error in the gap can weigh heavily on the responses. In the wurtzite phase the DFT code warned of changed_filling.", "HSE06": 9.11}], "agreement": {"margin": 0.05, "all methods": {"on_each_member's_sign": {"agree": 3, "disagree": 0}, "on_each_pair's_order": {"agree": 3, "disagree": 0}}, "r²SCAN+rVV10 against HSE06": {"on_each_member's_sign": {"agree": 3, "disagree": 0}, "on_each_pair's_order": {"agree": 3, "disagree": 0}, "mean_difference": 0.0167, "mean_absolute_difference_as_percent_of_the_mean_size": 1.9, "mean_absolute_difference_in_changes_between_members_as_percent_of_their_mean_size": 26.3}, "r²SCAN against HSE06": {"on_each_member's_sign": {"agree": 3, "disagree": 0}, "on_each_pair's_order": {"agree": 3, "disagree": 0}, "mean_difference": -0.153, "mean_absolute_difference_as_percent_of_the_mean_size": 3.5, "mean_absolute_difference_in_changes_between_members_as_percent_of_their_mean_size": 11.8}, "PBEsol against HSE06": {"on_each_member's_sign": {"agree": 3, "disagree": 0}, "on_each_pair's_order": {"agree": 3, "disagree": 0}, "mean_difference": 0.673, "mean_absolute_difference_as_percent_of_the_mean_size": 15.3, "mean_absolute_difference_in_changes_between_members_as_percent_of_their_mean_size": 51.3}, "LDA against HSE06": {"on_each_member's_sign": {"agree": 3, "disagree": 0}, "on_each_pair's_order": {"agree": 3, "disagree": 0}, "mean_difference": 0.707, "mean_absolute_difference_as_percent_of_the_mean_size": 16.1, "mean_absolute_difference_in_changes_between_members_as_percent_of_their_mean_size": 69.7}}}, {"quantity": "the wurtzite phase's thickness coupling kt², in %", "methods_and_checks": ["DFT, for one domain at 0 K, from structures that the learned potential PET-MAD proposed. Each functional has its own relaxations. Against measurements, the coupling of stress-free cells in r²SCAN+rVV10 had errors of −4 to +94% (7 values) in AlN and its alloys."], "members": [{"member": "n = 0 (Al48N48)", "r²SCAN+rVV10": 6.8, "r²SCAN": 6.4, "PBEsol": 7.6, "LDA": 7.9, "HSE06": 7.1}, {"member": "n = 1 (Al44Zn3MoN48)", "r²SCAN+rVV10": 6.9, "r²SCAN": 6.4, "PBEsol": 7.7, "LDA": 8.4, "HSE06": 6.7}, {"member": "n = 2 (Al40Zn6Mo2N48)", "note": "Its own record lists a doubt. In r²SCAN+rVV10, PBEsol and LDA the wurtzite phase's gap is under 0.6 eV, where a functional's error in the gap can weigh heavily on the responses.", "r²SCAN+rVV10": 6.9, "r²SCAN": 6.3, "PBEsol": 7.7, "LDA": 8.4, "HSE06": 6.7}, {"member": "n = 4 (Al32Zn12Mo4N48)", "note": "No value in r²SCAN+rVV10. Its gap is under 0.3 eV, so no response was calculated.", "HSE06": 4.5}, {"member": "n = 6 (Al24Zn18Mo6N48)", "note": "No value in r²SCAN+rVV10. Its gap is under 0.3 eV, so no response was calculated. Its own record lists a doubt. In HSE06 the wurtzite phase's gap is under 0.6 eV, where a functional's error in the gap can weigh heavily on the responses. In the wurtzite phase the DFT code warned of changed_filling.", "HSE06": 9.6}], "agreement": {"margin": 0.15, "all methods": {"on_each_member's_sign": {"agree": 3, "disagree": 0}, "on_each_pair's_order": {"agree": 0, "disagree": 2, "too_close_to_tell": 1}}, "r²SCAN+rVV10 against HSE06": {"on_each_member's_sign": {"agree": 3, "disagree": 0}, "on_each_pair's_order": {"agree": 0, "disagree": 0, "too_close_to_tell": 3}, "mean_difference": 0.0333, "mean_absolute_difference_as_percent_of_the_mean_size": 3.4, "mean_absolute_difference_in_changes_between_members_as_percent_of_their_mean_size": 125.0}, "r²SCAN against HSE06": {"on_each_member's_sign": {"agree": 3, "disagree": 0}, "on_each_pair's_order": {"agree": 0, "disagree": 0, "too_close_to_tell": 3}, "mean_difference": -0.467, "mean_absolute_difference_as_percent_of_the_mean_size": 6.8, "mean_absolute_difference_in_changes_between_members_as_percent_of_their_mean_size": 100.0}, "PBEsol against HSE06": {"on_each_member's_sign": {"agree": 3, "disagree": 0}, "on_each_pair's_order": {"agree": 0, "disagree": 0, "too_close_to_tell": 3}, "mean_difference": 0.833, "mean_absolute_difference_as_percent_of_the_mean_size": 12.2, "mean_absolute_difference_in_changes_between_members_as_percent_of_their_mean_size": 125.0}, "LDA against HSE06": {"on_each_member's_sign": {"agree": 3, "disagree": 0}, "on_each_pair's_order": {"agree": 0, "disagree": 2, "too_close_to_tell": 1}, "mean_difference": 1.4, "mean_absolute_difference_as_percent_of_the_mean_size": 20.5, "mean_absolute_difference_in_changes_between_members_as_percent_of_their_mean_size": 225.0}}}, {"quantity": "the wurtzite phase's C33, in GPa", "methods_and_checks": ["DFT, for one domain at 0 K, from structures that the learned potential PET-MAD proposed. Each functional has its own relaxations. Against measurements, the stiffness of stress-free cells in r²SCAN+rVV10 had errors of −16 to +14% (19 values) in AlN and its alloys."], "members": [{"member": "n = 0 (Al48N48)", "r²SCAN+rVV10": 384.0, "r²SCAN": 384.0, "PBEsol": 354.0, "LDA": 371.0, "HSE06": 381.0}, {"member": "n = 1 (Al44Zn3MoN48)", "r²SCAN+rVV10": 351.0, "r²SCAN": 350.0, "PBEsol": 322.0, "LDA": 337.0, "HSE06": 347.0}, {"member": "n = 2 (Al40Zn6Mo2N48)", "note": "Its own record lists a doubt. In r²SCAN+rVV10, PBEsol and LDA the wurtzite phase's gap is under 0.6 eV, where a functional's error in the gap can weigh heavily on the responses.", "r²SCAN+rVV10": 324.0, "r²SCAN": 324.0, "PBEsol": 298.0, "LDA": 312.0, "HSE06": 320.0}, {"member": "n = 4 (Al32Zn12Mo4N48)", "note": "No value in r²SCAN+rVV10. Its gap is under 0.3 eV, so no response was calculated.", "HSE06": 302.0}, {"member": "n = 6 (Al24Zn18Mo6N48)", "note": "No value in r²SCAN+rVV10. Its gap is under 0.3 eV, so no response was calculated. Its own record lists a doubt. In HSE06 the wurtzite phase's gap is under 0.6 eV, where a functional's error in the gap can weigh heavily on the responses. In the wurtzite phase the DFT code warned of changed_filling.", "HSE06": 219.0}], "agreement": {"margin": 1.5, "all methods": {"on_each_member's_sign": {"agree": 3, "disagree": 0}, "on_each_pair's_order": {"agree": 3, "disagree": 0}}, "r²SCAN+rVV10 against HSE06": {"on_each_member's_sign": {"agree": 3, "disagree": 0}, "on_each_pair's_order": {"agree": 3, "disagree": 0}, "mean_difference": 3.67, "mean_absolute_difference_as_percent_of_the_mean_size": 1.0, "mean_absolute_difference_in_changes_between_members_as_percent_of_their_mean_size": 1.6}, "r²SCAN against HSE06": {"on_each_member's_sign": {"agree": 3, "disagree": 0}, "on_each_pair's_order": {"agree": 3, "disagree": 0}, "mean_difference": 3.33, "mean_absolute_difference_as_percent_of_the_mean_size": 1.0, "mean_absolute_difference_in_changes_between_members_as_percent_of_their_mean_size": 1.6}, "PBEsol against HSE06": {"on_each_member's_sign": {"agree": 3, "disagree": 0}, "on_each_pair's_order": {"agree": 3, "disagree": 0}, "mean_difference": -24.7, "mean_absolute_difference_as_percent_of_the_mean_size": 7.1, "mean_absolute_difference_in_changes_between_members_as_percent_of_their_mean_size": 8.2}, "LDA against HSE06": {"on_each_member's_sign": {"agree": 3, "disagree": 0}, "on_each_pair's_order": {"agree": 3, "disagree": 0}, "mean_difference": -9.33, "mean_absolute_difference_as_percent_of_the_mean_size": 2.7, "mean_absolute_difference_in_changes_between_members_as_percent_of_their_mean_size": 3.3}}}]}